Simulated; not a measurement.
{"material": "amorphous SiO₂/largely crystalline HfO₂ with an oxide layer of 50% Al and 50% Y", "family": "dipole layers between amorphous silica and largely crystalline hafnia", "design": {"dopant": "Y", "codopant": "Al", "share": 50}, "added_cations_1e14_per_cm2": {"Al": 3.63, "Y": 3.63}, "method": "Learned potentials made this structure. NEP89 quenched the two films, and PET-MAD relaxed them, and then, with every mass set to 25 u, melted the middle of the stack at 5000 K, held it at 3200 K for 4.5 ps, cooled it to 1400 K in 9 ps and then to 100 K, and relaxed it. r²SCAN at 500 eV (PAW, Γ point, dipole correction) then relaxed it for up to 12 steps, towards 0.12 eV/Å. Atoms tagged 0 stayed where the potentials put them, and those tagged 2 moved as one body. The undoped stacks' and crystalline oxides' values were calculated beforehand in the DFT code, with the same PAW files. A threshold shift is the vacuum step of a blank, which is the same stack with a layer of HfO₂, less this stack's.", "check_against_measurements": "This method missed its check: for six elements, differences between mean shifts were 0.32 V off, where 0.25 was allowed and predicting no change gives 0.44. That supports a large change's direction, and not its size. The other quantities are unchecked. Measured with Al alone, in other stacks: +40 mV for each 10¹⁴/cm² (Suarez-Segovia et al., IEEE Electron Device Letters), and +0.12 V for 0.56 nm of its oxide (Zheng et al., IEEE Transactions on Electron Devices, 2022). Measured with Y alone, in other stacks: −0.14 V for 0.1 nm of its oxide, and −0.22 V for 0.7 nm (Zheng et al., IEEE Transactions on Electron Devices, 2022).", "limits": "There is no silicon channel, gate metal or fixed charge, and the layer was put at the interface by hand. The potentials have no explicit long-range electrostatics. PET-MAD's energies favour large dipoles more than r²SCAN's do, so it probably exaggerates differences between layers. The slab's free faces can set its gap. The melt's height is fixed by an assumed volume for each oxide, which the added thickness mostly repeats.", "note": "This is one small glass. Its step scatters from glass to glass by 0.6 to 1.2 V, depending on the layer, so only the mean of many is a prediction. A state's shares are as the DFT code divides it among the atoms, and another division would give other shares.", "zero_of_the_shifts": "The blank only adds HfO₂ to HfO₂, which should shift nothing, yet its vacuum step lies 0.26 ± 0.05 V from that of the stack with no layer, for an unknown cause. So the zero of these shifts is unsure by about that much, and those from the blank were mostly more negative than the measured ones. This layer's mean shift is negative from the blank and positive from the stack with no layer, so the calculation doesn't show which way it moves a threshold.", "threshold_shift_of_all_cells_V": {"mean": -0.181, "standard_error": 0.07, "cells": 128, "mean_from_the_stack_with_no_layer": 0.084}, "r2SCAN": {"vacuum_step_hafnia_less_silica_eV": -0.317, "slab_gap_eV": 4.213, "highest_filled_state_shares": {"O": 0.96, "Si": 0.0, "Hf": 0.04, "Al": 0.0, "Y": 0.0}, "lowest_empty_state_shares": {"O": 0.59, "Si": 0.29, "Hf": 0.11, "Al": 0.01, "Y": 0.01}, "threshold_shift_V": -0.949, "largest_force_left_eV_per_angstrom": 0.112, "dopants": {"Al": {"effective_coordination_number": 4.19, "oxygen_bond_angstrom": 1.785, "share_of_its_oxygens_on_Si": 0.23, "share_of_its_oxygens_on_Hf": 0.69}, "Y": {"effective_coordination_number": 6.19, "oxygen_bond_angstrom": 2.323, "share_of_its_oxygens_on_Si": 0.33, "share_of_its_oxygens_on_Hf": 0.75}}, "Si_O_Si_bridges": 43, "oxygens_on_one_Si": 10, "O_O_bonds": 0}, "structure_from_the_learned_potentials": {"cell_angstrom": [10.5, 10.5, 29.0], "elements": "O O Si O O O O O O Si Si O Si Si Si O O O Si O O O Si O O O Si Si O O Si O O O Si O Si O O Si O O O O O Si O Si O Si Si O O Si Si Si O O O O O Si O O O O Si Si O O O O Hf O O Hf Hf O O Hf O O O Hf O O O O O O O O O Hf O O O Hf Hf O O Hf O Hf O O Hf O Hf O Hf O O O Hf O Hf Hf O O O O O Hf Hf O Hf Hf Hf Hf O O O O O O Hf O O O O Hf O O O Al O O Al Al Y Al O O Y O O Y O O Y O O O", "tags": "01111011100000101111101111100001011011100010001001100011011011101101010121122121111122211211222211222111122221212111122222112112111111221122222211111111111111111111", "positions_angstrom": [[4.499, 5.243, 8.227], [1.735, 2.849, 10.199], [5.319, 4.556, 12.172], [2.451, 5.951, 16.525], [4.454, 8.936, 12.152], [5.368, 9.921, 8.057], [2.226, 4.582, 19.985], [8.818, 10.46, 10.327], [0.235, 6.314, 10.207], [0.792, 3.009, 8.878], [7.914, 2.068, 6.603], [8.447, 5.785, 8.737], [2.76, 0.124, 5.863], [0.438, 2.083, 6.093], [9.108, 6.325, 10.116], [2.792, 8.955, 5.45], [0.454, 3.624, 12.53], [8.672, 7.846, 10.376], [1.578, 6.621, 11.036], [6.535, 5.312, 12.885], [3.988, 0.814, 15.562], [0.823, 3.657, 5.708], [3.731, 8.55, 10.777], [6.006, 1.183, 10.058], [7.106, 9.091, 11.958], [8.0, 2.048, 11.538], [10.163, 3.591, 13.953], [3.788, 9.513, 8.251], [1.086, 4.467, 8.159], [6.609, 2.054, 5.598], [2.963, 7.455, 6.28], [2.185, 8.112, 10.873], [4.731, 3.863, 5.973], [5.585, 2.955, 12.126], [4.198, 5.823, 9.723], [4.02, 1.155, 5.445], [1.299, 2.431, 11.749], [1.359, 6.664, 12.659], [4.591, 7.379, 10.027], [8.201, 5.135, 7.28], [9.337, 1.757, 5.85], [6.716, 5.608, 6.711], [0.117, 1.279, 11.669], [8.079, 3.522, 7.307], [2.84, 0.066, 7.482], [6.01, 0.874, 8.473], [5.196, 4.957, 10.641], [5.057, 2.26, 6.131], [9.622, 5.495, 6.509], [9.309, 1.474, 10.697], [6.42, 1.692, 11.527], [3.342, 8.028, 7.758], [1.396, 0.926, 5.403], [5.08, 5.308, 6.698], [1.63, 7.758, 13.863], [8.141, 5.445, 12.766], [7.493, 1.018, 7.794], [9.898, 2.084, 14.593], [4.075, 4.692, 13.186], [1.676, 6.366, 6.297], [2.705, 5.635, 10.368], [5.822, 9.536, 12.796], [9.792, 2.594, 9.597], [4.261, 6.503, 5.9], [3.609, 9.825, 9.817], [8.588, 5.272, 11.239], [0.707, 5.04, 6.647], [8.635, 9.152, 11.343], [0.707, 1.94, 7.675], [2.515, 1.95, 12.631], [5.08, 1.998, 7.744], [5.829, 0.676, 12.666], [9.187, 4.526, 22.058], [2.396, 8.867, 17.015], [9.683, 9.27, 12.526], [3.935, 1.939, 23.164], [7.435, 1.94, 23.166], [5.884, 3.045, 15.373], [5.684, 5.888, 23.539], [3.572, 9.388, 15.471], [0.358, 7.7, 14.854], [5.956, 9.663, 19.961], [5.772, 4.622, 20.053], [6.804, 9.419, 16.19], [0.431, 8.662, 21.782], [9.188, 3.083, 23.588], [3.935, 8.661, 21.779], [0.423, 5.316, 17.849], [8.492, 9.056, 15.161], [3.939, 5.94, 21.58], [5.647, 9.258, 14.375], [9.236, 1.274, 18.555], [7.429, 8.66, 21.781], [9.18, 9.774, 22.065], [7.433, 5.941, 21.58], [9.18, 0.64, 23.538], [6.847, 0.732, 16.984], [7.49, 0.352, 19.101], [5.683, 9.778, 22.068], [7.439, 3.411, 21.772], [2.184, 3.081, 23.582], [0.594, 3.725, 19.236], [4.264, 0.714, 18.273], [7.065, 4.635, 15.842], [8.165, 6.2, 18.83], [0.435, 5.942, 21.579], [5.688, 4.528, 22.057], [5.684, 0.643, 23.544], [0.432, 7.185, 23.168], [8.933, 9.557, 19.955], [3.933, 7.186, 23.168], [5.42, 7.099, 19.364], [9.179, 8.329, 23.593], [6.565, 2.208, 19.009], [7.415, 4.063, 19.039], [4.988, 8.748, 16.764], [7.219, 7.76, 19.702], [0.433, 1.938, 23.162], [2.183, 5.886, 23.535], [3.937, 3.41, 21.77], [2.183, 0.639, 23.535], [0.431, 0.691, 21.579], [1.41, 1.906, 19.422], [9.714, 2.011, 16.732], [7.43, 7.185, 23.169], [8.616, 6.306, 16.155], [3.288, 1.582, 19.713], [2.183, 9.773, 22.063], [5.257, 2.288, 17.299], [3.867, 5.59, 15.042], [3.128, 7.382, 14.45], [6.008, 4.397, 17.537], [2.363, 10.017, 19.865], [8.38, 3.604, 17.12], [3.941, 0.691, 21.581], [2.183, 8.328, 23.591], [4.027, 5.429, 19.395], [9.248, 4.021, 19.926], [7.43, 0.691, 21.582], [0.435, 3.411, 21.768], [5.68, 8.332, 23.597], [2.187, 4.525, 22.057], [9.184, 5.888, 23.537], [5.686, 3.085, 23.583], [3.059, 3.762, 15.54], [9.125, 7.422, 14.884], [0.019, 0.212, 16.507], [8.623, 4.216, 13.771], [1.485, 4.425, 16.354], [9.525, 6.434, 17.706], [4.061, 2.355, 14.045], [1.725, 7.24, 17.56], [1.931, 9.396, 13.908], [8.575, 6.822, 13.376], [0.342, 10.048, 18.703], [0.386, 4.528, 15.01], [0.826, 2.988, 17.242], [10.375, 10.25, 14.293], [2.869, 7.003, 18.896], [5.684, 6.016, 15.487], [4.058, 8.899, 18.821], [0.077, 7.855, 17.952], [3.925, 3.256, 18.586], [7.477, 8.886, 18.017]]}, "structure_after_r2SCAN": {"cell_angstrom": [10.5, 10.5, 29.0], "elements": "O O Si O O O O O O Si Si O Si Si Si O O O Si O O O Si O O O Si Si O O Si O O O Si O Si O O Si O O O O O Si O Si O Si Si O O Si Si Si O O O O O Si O O O O Si Si O O O O Hf O O Hf Hf O O Hf O O O Hf O O O O O O O O O Hf O O O Hf Hf O O Hf O Hf O O Hf O Hf O Hf O O O Hf O Hf Hf O O O O O Hf Hf O Hf Hf Hf Hf O O O O O O Hf O O O O Hf O O O Al O O Al Al Y Al O O Y O O Y O O Y O O O", "tags": "01111011100000101111101111100001011011100010001001100011011011101101010121122121111122211211222211222111122221212111122222112112111111221122222211111111111111111111", "positions_angstrom": [[4.499, 5.243, 8.227], [1.798, 2.814, 10.14], [5.485, 4.49, 12.142], [2.36, 5.728, 16.154], [4.56, 8.873, 12.111], [5.368, 9.921, 8.057], [2.623, 4.004, 19.852], [8.941, 10.314, 10.189], [0.27, 6.23, 10.306], [0.792, 3.009, 8.878], [7.914, 2.068, 6.603], [8.447, 5.785, 8.737], [2.76, 0.124, 5.863], [0.438, 2.083, 6.093], [9.145, 6.195, 10.138], [2.792, 8.955, 5.45], [0.474, 3.356, 12.47], [8.648, 7.695, 10.368], [1.665, 6.528, 11.05], [6.686, 5.283, 12.852], [4.26, 0.641, 15.612], [0.823, 3.657, 5.708], [3.766, 8.509, 10.767], [6.061, 1.144, 10.057], [7.228, 9.094, 11.912], [8.156, 1.801, 11.548], [10.18, 3.216, 13.882], [3.788, 9.513, 8.251], [1.086, 4.467, 8.159], [6.609, 2.054, 5.598], [2.963, 7.455, 6.28], [2.228, 8.041, 10.884], [4.731, 3.863, 5.973], [5.823, 2.909, 12.094], [4.257, 5.784, 9.733], [4.02, 1.155, 5.445], [1.423, 2.268, 11.665], [1.663, 6.474, 12.68], [4.624, 7.347, 10.004], [8.201, 5.135, 7.28], [9.337, 1.757, 5.85], [6.716, 5.608, 6.711], [0.318, 1.06, 11.477], [8.079, 3.522, 7.307], [2.84, 0.066, 7.482], [6.01, 0.874, 8.473], [5.284, 4.93, 10.63], [5.057, 2.26, 6.131], [9.622, 5.495, 6.509], [9.444, 1.309, 10.625], [6.556, 1.589, 11.521], [3.342, 8.028, 7.758], [1.396, 0.926, 5.403], [5.08, 5.308, 6.698], [1.942, 7.582, 13.864], [8.298, 5.176, 12.716], [7.493, 1.018, 7.794], [9.957, 1.686, 14.469], [4.232, 4.538, 13.148], [1.676, 6.366, 6.297], [2.763, 5.562, 10.331], [5.928, 9.462, 12.755], [9.822, 2.541, 9.597], [4.261, 6.503, 5.9], [3.604, 9.793, 9.821], [8.635, 5.029, 11.152], [0.707, 5.04, 6.647], [8.735, 9.046, 11.249], [0.707, 1.94, 7.675], [2.676, 1.849, 12.534], [5.08, 1.998, 7.744], [5.873, 0.606, 12.648], [9.577, 3.937, 21.943], [2.656, 8.574, 17.031], [9.839, 9.091, 12.372], [4.325, 1.35, 23.049], [7.825, 1.351, 23.051], [6.104, 2.708, 15.294], [6.074, 5.3, 23.424], [3.822, 9.185, 15.513], [0.62, 7.528, 14.786], [6.332, 9.11, 19.869], [6.136, 4.027, 19.966], [7.084, 8.968, 16.101], [0.821, 8.074, 21.667], [9.578, 2.495, 23.473], [4.325, 8.073, 21.664], [0.689, 4.77, 17.784], [8.718, 8.638, 15.028], [4.329, 5.351, 21.465], [5.837, 9.117, 14.322], [9.555, 0.828, 18.47], [7.82, 8.072, 21.666], [9.57, 9.186, 21.95], [7.823, 5.353, 21.465], [9.571, 0.051, 23.423], [7.198, 0.278, 16.831], [7.844, -0.169, 19.015], [6.073, 9.189, 21.954], [7.83, 2.823, 21.657], [2.574, 2.492, 23.467], [0.965, 3.175, 19.12], [4.665, 0.142, 18.22], [7.241, 4.286, 15.837], [8.517, 5.674, 18.738], [0.826, 5.354, 21.464], [6.078, 3.939, 21.942], [6.074, 0.054, 23.43], [0.822, 6.596, 23.054], [9.303, 9.037, 19.827], [4.324, 6.597, 23.053], [5.804, 6.543, 19.299], [9.569, 7.741, 23.478], [6.917, 1.675, 18.899], [7.782, 3.512, 18.957], [5.234, 8.358, 16.657], [7.591, 7.233, 19.597], [0.824, 1.35, 23.047], [2.573, 5.297, 23.42], [4.328, 2.821, 21.655], [2.574, 0.051, 23.42], [0.821, 0.102, 21.464], [1.768, 1.31, 19.202], [9.942, 1.579, 16.631], [7.82, 6.597, 23.054], [8.908, 5.916, 16.087], [3.64, 1.007, 19.614], [2.573, 9.184, 21.948], [5.565, 1.759, 17.173], [4.011, 5.358, 14.996], [3.455, 7.244, 14.425], [6.251, 3.985, 17.541], [2.742, 9.45, 19.783], [8.582, 3.151, 17.006], [4.331, 0.102, 21.466], [2.573, 7.74, 23.476], [4.45, 4.822, 19.224], [9.623, 3.47, 19.817], [7.821, 0.103, 21.467], [0.826, 2.822, 21.653], [6.07, 7.744, 23.482], [2.577, 3.936, 21.942], [9.574, 5.299, 23.422], [6.076, 2.497, 23.468], [3.215, 3.524, 15.462], [9.439, 7.036, 14.836], [0.26, -0.199, 16.384], [8.649, 3.871, 13.681], [1.597, 4.074, 16.24], [9.859, 5.953, 17.626], [4.242, 2.156, 13.992], [2.037, 6.902, 17.427], [2.194, 9.224, 13.906], [8.984, 6.458, 13.293], [0.715, 9.645, 18.604], [0.4, 4.091, 14.982], [1.088, 2.516, 17.089], [10.543, 9.891, 14.213], [3.325, 6.376, 18.536], [5.829, 5.655, 15.546], [4.441, 8.337, 18.774], [0.395, 7.379, 17.876], [4.267, 2.67, 18.473], [7.773, 8.399, 17.9]]}, "run_times": ["melt and quench of 2 cells with the learned potential PET-MAD, 64 runs (164 atoms): 1,967 to 5,320 s each on 4 vCPUs (AMD EPYC, Intel Xeon).", "r²SCAN relaxation, 128 runs (164 atoms): 101 to 835 s each on 16 vCPUs (AMD EPYC, Intel Xeon).", "HSE06 single point, 4 runs (164 atoms): 487 to 615 s each on 16 vCPUs (AMD EPYC)."]}